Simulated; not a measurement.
{"property": "core-level binding energies and their shifts (XPS)", "surface": "bare Si₀.₅Ge₀.₅(100), with buckled dimers (p(2×2))", "species": "HfCp(NMe2)3 ((cyclopentadienyl)tris(dimethylamido)hafnium), after a reaction on the surface. It is split into C9H17HfN2 (bonded to the surface's Ge) and C2H6N (bonded to the surface's Si). Within the adsorbate 1 Hf–N bond opened.", "structure_from": "r²SCAN+rVV10 in our DFT code relaxed it, after a search with a learned potential. That search was for the whole adsorbate and met this product on the way, so other products may lie lower, and the barrier to it wasn't calculated. In that functional it lies at -2.69 eV from the clean slab and the free adsorbate.", "series": ["Core levels of the products of the adsorption of compounds of Hf on bare Si₀.₅Ge₀.₅(100), with buckled dimers (p(2×2)), changing the ligands", "Core levels of the products of the adsorption of HfCp(NMe2)3 on the bare (100) faces of group IV, changing the crystal", "Core levels of the products of the adsorption of HfCp(NMe2)3 on Si₀.₅Ge₀.₅(100), changing how the surface is ended"], "slab": "The slab was cut from the bulk crystal, with 7 atomic layers and an H-capped back. The lowest 2 layers and their H are held. Here its cell has 28 Si, 28 Ge, 39 H, Hf, 11 C and 3 N in all, on 1.22 nm², which makes 0.82 of the added species per nm². The alloy is one random arrangement, with each layer half Ge and every dimer Si–Ge, whereas Ge gathers at a real face.", "definition": "A binding energy is the energy that takes one electron out of that atom's core shell, with the other electrons relaxed and the nuclei held, as in the main line of an X-ray photoelectron spectrum (XPS). It counts from the clean face's vacuum level, with the substrate's own lines held where they are on the clean face, as spectra are aligned in practice. A measured spectrum counts from the sample's Fermi level, and so lies several eV lower, so it's the distances between the lines here, the substrate's included, that compare with one. A shift is this line less the other, so that a positive one is a higher binding energy. Its initial-state part is the change in the depth of the shell's Kohn–Sham level without a hole, and its final-state part is the rest, which is negative where the hole is better screened. Satellites, multiplets and vibrations are left out.", "method": "Plane-wave PAW DFT in VASP 6.6.1, in r²SCAN, HSE06 and PBEsol, all on that one structure, with a cutoff of 450 eV, real-space projectors, Gaussian smearing of 0.05 eV, a shifted 2×2 mesh, and the Coulomb kernel cut off across the vacuum. The PAW files are Si_GW, Ge_d, H, Hf_sv_GW, C and N_GW. Each energy is the difference of two self-consistent total energies, with and without the hole (ΔSCF). The hole is spherical and has no spin, and the rest of the core is frozen. The runs have no spin. The electron leaves the slab. Our own classical correction turns the thin slab, with a hole in every cell, into a thick solid with one hole. It treats the hole as a charge in a layered dielectric (after Komsa and Pasquarello, Phys. Rev. Lett. 110, 095505, 2013), whose permittivity is the slab's own answer to a field in r²SCAN. With a hole the bands' fillings are held, with few or no empty bands, so VASP's warnings of too few bands and of their order are expected. The energy is minimised until a step gains under 3 meV, or for at most 16 steps (twice, if those still gain over 30), in PBEsol from the ground state's orbitals, and then in each other functional from the last one's. That aims at the state which grows out of the ground state, though where the hole pulls an empty level down, electrons can drift into it. Ge's 3d shell is in the valence, so a hole in its 3p shell stands in for one in 3d. HSE06 took one point of that mesh, plus r²SCAN's change from there to the whole mesh. Charges are Bader's, from critic2, and count the hole's own. They're only a rough guide to a shift, since a hole makes its atom's basin swell, and the border between two atoms of one element moves easily. So a species' gain of Bader electrons overstates what the hole draws from the slab, most of all where its atom is bonded to the surface. A bond here is a distance within about 0.4 Å of the sum of two covalent radii.", "scale": "The calculation gives only differences, so each functional is made to match one measured line of each element, which no shift depends on: Hf 4f7/2 at 14.2 eV from the Fermi level in hafnium (as given by the X-Ray Data Booklet), with HSE06 made to match r²SCAN on HfCl4 gas instead; N 1s at 405.52 eV in NH3 gas (as given by Jana and Herbert, 2023); C 1s at 290.84 eV in CH4 gas (as given by Wang and Chong, 2025); Ge 3d5/2 at 36.85 eV in GeH4 gas (our estimate from the unresolved doublet's 36.9 eV in Perry and Jolly, 1973, on a later calibration); Si 2p3/2 at 107.1 eV in SiH4 gas (our estimate from the 107.3 eV that Ozaki et al., 2016 give for Si 2p, which we take for the doublet's centre). ", "known_errors": "Our lab check was on bare and ended faces of Si, Ge, diamond and SiC, small organic molecules on Si and Ge, and bare III–V faces. r²SCAN missed 31 measured shifts between two lines of one element in one sample by 0.12 eV on average, or 25% of their mean size (HSE06 by 0.12 eV and PBEsol by 0.14 eV), and by 0.6 at most, and had the right sign in 24 of the 25 of 0.2 eV or more. It missed 6 distances between lines of unlike elements by 0.17 eV on average, or 0.06% (HSE06 by 0.16 eV and PBEsol by 0.24 eV), and by 0.3 at most. In a change of those from one species or surface to another it missed by 0.23 eV, or 25% of the changes' mean size. That met our own marks. It had no case like this one, with such a species on this sort of substrate, so these values' errors may be larger. A transition metal's own line in a compound is less sure: r²SCAN missed 6 measured shifts of Ti, Cr, Fe and Co between gases by 0.45 eV on average, or 18% (HSE06 by 0.30 eV). The scale of Hf is set in a metallic crystal, and carries over to other materials less well. On such scales r²SCAN's binding energies of gases were off from measurements by -0.1 to +0.1 eV for Sn, -1.2 to -0.3 eV for Ti, -1.1 to -0.3 eV for Cr, +0.3 to +0.4 eV for Fe and +0.2 to +0.9 eV for Co (at most 0.3%), and no other element was tested. A distance between such a line and another element's has that error too, and shifts between like compounds should be surer. On the molecules by which we chose the PAW files, r²SCAN's shifts differed on average from those of all-electron PySCF, whose whole core relaxes, by 0.04 eV for Hf (2%; 3 molecules; 0.25 eV in the final-state part alone), 0.04 eV for N (1%; 8 molecules; 0.02 eV in the final-state part alone), 0.05 eV for C (1%; 10 molecules; 0.03 eV in the final-state part alone), 0.04 eV for Ge (1%; 5 molecules; 0.10 eV in the final-state part alone) and 0.18 eV for Si (7%; 6 molecules; 0.11 eV in the final-state part alone). In tests on a few insulators and semiconductors, a line moved by 0.03 eV on average and 0.16 at most with the holes twice as far apart, at the same coverage (21 holes, in PBEsol); by 0.03 eV on average and 0.10 at most with a thicker slab (9 holes, in PBEsol); by 0.01 eV on average and 0.08 at most with a finer k-mesh (15 holes, in PBEsol); by 0.03 eV on average and 0.13 at most with a cutoff of 600 eV and exact projectors (9 holes, in r²SCAN). Between our thin slabs of one compound, the distance of the substrate's own lines from each other varies by up to about 0.4 eV (0.7 in SrTiO₃). No shift of a surface species from a free molecule was checked against measurements, and such a one also has the error of the face's vacuum level. The lines are for this coverage, and include the field of the species in the other cells. In three PBEsol tests outside metals, a quarter of the coverage moved a line by 0.14 to 0.37 eV, or 14 to 27% of the species' change to the vacuum level. A line also depends on its structure: bonds 0.02 Å shorter moved one molecule's Hf 4f by 0.22 eV.", "substrate": {"about": "Its own lines are of a hole on one atom near the clean slab's middle, which is only 4 Å under its outermost atoms, moved by their initial-state shifts to the mean of that element's atoms there.", "binding_energy_eV": {"Si 2p3/2": {"r²SCAN": 104.21, "HSE06": 104.23, "PBEsol": 104.29}, "Ge 3d5/2": {"r²SCAN": 33.92, "HSE06": 33.94, "PBEsol": 33.93}}, "standard_deviation_of_those_atoms'_levels_in_r²SCAN_eV": {"Si": 0.13, "Ge": 0.08}, "electronic_permittivity_in_the_slab's_middle_in_r²SCAN": 14.2, "change_of_the_vacuum_level_from_the_clean_face's_in_r²SCAN_eV": -1.3}, "lines": [{"line": "Hf 4f7/2", "atom": "Hf1", "which_is": "Hf in C9H17HfN2, bonded to 2 N and 5 C, and to Ge of the surface", "atoms_like_it_with_itself": 1, "bond_lengths_ang": {"N": [2.0, 2.03], "C": [2.48, 2.48, 2.49, 2.49, 2.53], "surface Ge": [2.78]}, "height_over_the_clean_face's_outermost_heavy_atom_ang": 2.3, "binding_energy_eV": {"r²SCAN": 20.5, "HSE06": 20.36, "PBEsol": 20.18}, "shifts": [{"from": "free HfCp(NMe2)3's Hf bonded to 3 N and 5 C", "eV": {"r²SCAN": 0.05, "HSE06": -0.02, "PBEsol": 0.01}, "initial-state_part_in_r²SCAN_eV": 1.62, "final-state_part_in_r²SCAN_eV": -1.57}], "in_r²SCAN": {"bader_charge_without_and_with_the_hole_e": [2.1, 1.92], "species'_gain_of_bader_electrons_with_the_hole": 0.46, "correction_for_the_hole's_images_already_included_eV": 2.88}}, {"line": "N 1s", "atom": "N2", "which_is": "N in C2H6N, bonded to 2 C, and to Si of the surface", "atoms_like_it_with_itself": 1, "bond_lengths_ang": {"C": [1.45, 1.45], "surface Si": [1.73]}, "height_over_the_clean_face's_outermost_heavy_atom_ang": 1.1, "binding_energy_eV": {"r²SCAN": 403.06, "HSE06": 403.0, "PBEsol": 403.15}, "shifts": [{"from": "free HfCp(NMe2)3's N bonded to 2 C and Hf (the mean of 3 such atoms, at 402.88 eV in r²SCAN, which lie from 402.71 to 402.98)", "eV": {"r²SCAN": 0.18, "HSE06": 0.13, "PBEsol": 0.07}, "initial-state_part_in_r²SCAN_eV": 1.64, "final-state_part_in_r²SCAN_eV": -1.46}], "in_r²SCAN": {"bader_charge_without_and_with_the_hole_e": [-1.57, -1.35], "species'_gain_of_bader_electrons_with_the_hole": 0.19, "correction_for_the_hole's_images_already_included_eV": 2.7}}, {"line": "C 1s", "atom": "C3", "which_is": "C in C9H17HfN2, bonded to H, 2 C and Hf", "atoms_like_it_with_itself": 5, "bond_lengths_ang": {"H": [1.08], "C": [1.41, 1.42], "Hf": [2.48]}, "height_over_the_clean_face's_outermost_heavy_atom_ang": 1.7, "binding_energy_eV": {"r²SCAN": 289.82, "HSE06": 289.88, "PBEsol": 289.78}, "shifts": [{"from": "free HfCp(NMe2)3's C bonded to H, 2 C and Hf", "eV": {"r²SCAN": -0.12, "HSE06": -0.15, "PBEsol": -0.21}, "initial-state_part_in_r²SCAN_eV": 1.38, "final-state_part_in_r²SCAN_eV": -1.5}], "in_r²SCAN": {"bader_charge_without_and_with_the_hole_e": [-0.2, -1.31], "species'_gain_of_bader_electrons_with_the_hole": 0.2, "range_of_the_like_atoms'_initial-state_shifts_from_this_one_eV": [-0.04, 0.08], "correction_for_the_hole's_images_already_included_eV": 2.86}}, {"line": "N 1s", "atom": "N4", "which_is": "N in C9H17HfN2, bonded to 2 C and Hf", "atoms_like_it_with_itself": 2, "bond_lengths_ang": {"C": [1.44, 1.45], "Hf": [2.03]}, "height_over_the_clean_face's_outermost_heavy_atom_ang": 3.5, "binding_energy_eV": {"r²SCAN": 403.12, "HSE06": 403.1, "PBEsol": 403.25}, "shifts": [{"from": "free HfCp(NMe2)3's N bonded to 2 C and Hf (the mean of 3 such atoms, at 402.88 eV in r²SCAN, which lie from 402.71 to 402.98)", "eV": {"r²SCAN": 0.25, "HSE06": 0.23, "PBEsol": 0.17}, "initial-state_part_in_r²SCAN_eV": 1.6, "final-state_part_in_r²SCAN_eV": -1.35}], "in_r²SCAN": {"bader_charge_without_and_with_the_hole_e": [-1.28, -1.21], "species'_gain_of_bader_electrons_with_the_hole": 0.25, "range_of_the_like_atoms'_initial-state_shifts_from_this_one_eV": [0.0, 0.19], "correction_for_the_hole's_images_already_included_eV": 3.09}}, {"line": "C 1s", "atom": "C5", "which_is": "C in C2H6N, bonded to 3 H and N", "atoms_like_it_with_itself": 2, "bond_lengths_ang": {"H": [1.09, 1.1, 1.1], "N": [1.45]}, "height_over_the_clean_face's_outermost_heavy_atom_ang": 1.6, "binding_energy_eV": {"r²SCAN": 290.26, "HSE06": 290.22, "PBEsol": 290.18}, "shifts": [{"from": "free HfCp(NMe2)3's C bonded to 3 H and N", "eV": {"r²SCAN": -0.49, "HSE06": -0.54, "PBEsol": -0.55}, "initial-state_part_in_r²SCAN_eV": 1.06, "final-state_part_in_r²SCAN_eV": -1.55}], "in_r²SCAN": {"bader_charge_without_and_with_the_hole_e": [0.4, -0.76], "species'_gain_of_bader_electrons_with_the_hole": 0.16, "range_of_the_like_atoms'_initial-state_shifts_from_this_one_eV": [0.0, 0.08], "correction_for_the_hole's_images_already_included_eV": 2.76}}, {"line": "C 1s", "atom": "C6", "which_is": "C in C9H17HfN2, bonded to 3 H and N", "atoms_like_it_with_itself": 4, "bond_lengths_ang": {"H": [1.09, 1.1, 1.1], "N": [1.44]}, "height_over_the_clean_face's_outermost_heavy_atom_ang": 4.7, "binding_energy_eV": {"r²SCAN": 291.12, "HSE06": 291.08, "PBEsol": 291.03}, "shifts": [{"from": "free HfCp(NMe2)3's C bonded to 3 H and N", "eV": {"r²SCAN": 0.37, "HSE06": 0.31, "PBEsol": 0.3}, "initial-state_part_in_r²SCAN_eV": 1.42, "final-state_part_in_r²SCAN_eV": -1.05}], "in_r²SCAN": {"bader_charge_without_and_with_the_hole_e": [0.35, -0.73], "species'_gain_of_bader_electrons_with_the_hole": 0.22, "range_of_the_like_atoms'_initial-state_shifts_from_this_one_eV": [-0.09, 0.16], "correction_for_the_hole's_images_already_included_eV": 3.35}}, {"line": "Ge 3d5/2", "atom": "Ge7", "which_is": "surface Ge bonded to 3 Si, and to Hf of the species", "atoms_like_it_with_itself": 1, "bond_lengths_ang": {"Si": [2.44, 2.47, 2.52], "species Hf": [2.78]}, "height_over_the_clean_face's_outermost_heavy_atom_ang": -0.2, "binding_energy_eV": {"r²SCAN": 33.52, "HSE06": 33.6, "PBEsol": 33.57}, "shifts": [{"from": "the substrate's own line", "eV": {"r²SCAN": -0.4, "HSE06": -0.34, "PBEsol": -0.36}, "initial-state_part_in_r²SCAN_eV": -0.41, "final-state_part_in_r²SCAN_eV": 0.01}], "in_r²SCAN": {"bader_charge_without_and_with_the_hole_e": [-0.45, -0.9], "correction_for_the_hole's_images_already_included_eV": 2.55}}, {"line": "Si 2p3/2", "atom": "Si8", "which_is": "surface Si bonded to 3 Ge, and to N of the species", "atoms_like_it_with_itself": 1, "bond_lengths_ang": {"Ge": [2.4, 2.4, 2.52], "species N": [1.73]}, "height_over_the_clean_face's_outermost_heavy_atom_ang": -0.4, "binding_energy_eV": {"r²SCAN": 104.58, "HSE06": 104.61, "PBEsol": 104.61}, "shifts": [{"from": "the substrate's own line", "eV": {"r²SCAN": 0.37, "HSE06": 0.39, "PBEsol": 0.31}, "initial-state_part_in_r²SCAN_eV": 0.16, "final-state_part_in_r²SCAN_eV": 0.21}], "in_r²SCAN": {"bader_charge_without_and_with_the_hole_e": [1.11, 0.37], "correction_for_the_hole's_images_already_included_eV": 2.54}}], "agreement_of_the_functionals": {"shifts_whose_sign_they_agree_on": 6, "shifts_whose_sign_they_disagree_on": 0, "other_shifts_within_0.1_eV_of_zero_in_one_or_more": 2, "their_mean_span": "0.08 eV, or 28% of the shifts' mean size"}, "clean_face's_top_atoms'_binding_energies_in_r²SCAN_eV": ["Ge bonded to Si and 2 Ge, 0.0 Å deep: 33.40", "Si bonded to 3 Ge, 0.9 Å deep: 104.36", "Ge bonded to 2 Si and Ge, 0.0 Å deep: 33.38", "Ge bonded to 3 Si, 0.1 Å deep: 33.32", "Si bonded to Si and 2 Ge, 0.9 Å deep: 104.31", "Si bonded to 2 Si and Ge, 0.9 Å deep: 104.28", "Ge bonded to Si and 3 Ge, 1.5 Å deep: 33.81", "Si bonded to Si and 3 Ge, 1.6 Å deep: 104.17"], "structure": {"about": "In Å, with z along the outward normal. The atoms with lines are numbered, and the rest of the species and the slab's nearest atoms follow.", "cell_ang": [[11.067, 0.0, 0.0], [0.0, 11.067, 0.0], [0.0, 0.0, 26.0]], "atoms": ["Hf1 0.00 0.00 0.00", "N2 3.16 -3.45 -1.17", "C3 -2.39 -0.22 -0.61", "N4 0.36 -1.55 1.25", "C5 2.93 -4.79 -0.67", "C6 1.13 -1.64 2.47", "Ge7 0.75 -1.05 -2.46", "Si8 2.56 -2.79 -2.66", "C -1.83 1.49 0.81", "C -1.56 1.92 -0.51", "C -1.88 0.86 -1.39", "C -2.36 0.17 0.74", "H -1.67 2.06 1.71", "H -1.12 2.86 -0.80", "H -1.72 0.84 -2.45", "H -2.73 -1.17 -1.00", "H -2.67 -0.43 1.59", "C 2.61 0.83 0.39", "N 1.30 1.46 0.45", "C 1.40 2.88 0.68", "H 3.24 1.26 -0.40", "H 3.16 0.92 1.34", "H 2.52 -0.25 0.17", "H 0.42 3.33 0.77", "H 1.97 3.09 1.60", "H 1.93 3.37 -0.15", "C 3.86 -2.62 -0.21", "H 4.09 -1.64 -0.64", "H 3.27 -2.47 0.70", "H 4.81 -3.09 0.07", "H 3.88 -5.21 -0.32", "H 2.22 -4.80 0.17", "H 2.54 -5.44 -1.45", "C -0.40 -2.76 1.00", "H -1.09 -3.00 1.83", "H -0.99 -2.68 0.09", "H 0.26 -3.63 0.86", "H 1.72 -0.74 2.63", "H 1.81 -2.50 2.45", "H 0.47 -1.78 3.35", "Ge 1.50 -4.52 -3.93", "Ge 4.32 -1.67 -3.84", "Si 1.60 0.79 -3.83", "Si -1.06 -1.85 -3.94", "Si -3.29 -8.04 -3.17", "Ge 5.38 0.12 -2.41", "Si -4.08 -10.05 -4.03", "Si 3.67 1.64 -3.22", "Ge -0.24 -5.46 -2.33", "Si -2.55 -11.48 -5.17", "Ge -1.17 -7.23 -3.84", "Ge -4.98 -6.52 -2.28", "Si -1.91 -3.91 -3.17"]}, "run_times": ["the ground state of a slab in VASP, in PBEsol and then r²SCAN, with its answer to a field (110 atoms): 1,083 s on 16 vCPUs (AMD EPYC).", "the ground state of a slab in VASP, in PBEsol and then r²SCAN and then HSE06 (110 atoms): 2,018 s on 16 vCPUs (Intel Xeon).", "a core hole of a slab in VASP, in PBEsol and then r²SCAN, 8 runs (110 atoms): 475 to 796 s each on 16 vCPUs (AMD EPYC, Intel Xeon).", "a core hole of a slab in VASP, in PBEsol and then r²SCAN and then HSE06, 8 runs (110 atoms): 990 to 2,847 s each on 16 vCPUs (AMD EPYC, Intel Xeon)."]}